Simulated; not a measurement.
{"formula": "CsGaCrF6", "space_group": "Imma", "property": "relaxed structure and formation energy", "method": {"name": "r²SCAN+U (U = 1 eV on Cr)", "program": "dft", "known_error": "On oxides and halides with a U in our tests, it missed measured formation enthalpies by 0.03 eV per atom and volumes by 1% on average. Its competing phases and elements may have used any of our builds. Put on one zero, their energies agreed within 0.13 meV per atom in nine of ten, but about one magnetic run in fifty ended in another state."}, "notes": ["A learned potential took the relaxation's first steps, and DFT finished it. No distortion of lower symmetry was looked for, except any that an order of spins or orbitals brings, so the crystal may be unstable against one.", "The hull is built from a list of measured and predicted phases of these elements, in the same method. Most of those were relaxed by a learned potential and then loosely by DFT, which in a few left the potential's cell as it was.", "The energies of the metals with a U, and of O₂, F₂ and Cl₂, each have a shift that is fitted to measured formation enthalpies.", "In our tests on fluorides of Cr and Co, the method favoured the metal's higher valence by about 0.2 eV per metal atom, which bears on the energy above the hull.", "A label such as F1 counts that element's sites, in the structure's order.", "The formation energy is relative to bcc Cs, α-Ga, Cr's fitted energy and F₂'s fitted energy.", "Our list of phases has no other structure of this formula, so none was compared.", "In our tests on five chlorides and bromides, the gap in r²SCAN with a U was up to 1.5 eV too narrow. We have tested no fluoride, whose gap may be several eV too narrow.", "r²SCAN+U can choose the wrong magnetic order, or give one to a crystal that really has none."], "caution": "Some of these results are doubtful; see the notes after them.", "values": {"formation_energy_eV_per_atom": -2.939, "energy_above_hull_meV_per_atom": 12, "band_gap_eV": 1.21, "gap_is_direct": true, "least_direct_gap_eV": 1.21, "density_g_per_cm3": 4.3, "volume_Å3_per_atom": 15.81, "magnetic_order": "ferromagnetic", "kind_of_order_is_decided_in_this_method": false, "net_moment_μB_per_formula_unit": 4.0, "dimensions_of_bonding": 3, "is_polar": false, "nearest_neighbours_Å": {"Ga–F": 1.87, "Cr–F": 1.97, "Cs–F": 3.11}, "neighbours": {"Cs": "10 F at 3.11 to 3.56 Å [4 more F at 3.74 to 3.79 Å]", "Ga": "6 F (4 at 1.87 and 2 at 1.93 Å) [GaF₆ octahedron]", "Cr": "6 F (2 at 1.97 and 4 at 2.16 Å) [CrF₆ octahedron, angles 81 to 99°]", "F1": "2 Cr at 1.97 Å (133° apart) and 1 Cs at 3.22 Å", "F2": "2 Ga at 1.93 Å (155° apart) and 1 Cs at 3.41 Å", "F3": "1 Ga at 1.87 Å, 1 Cr at 2.16 Å (Ga–F–Cr 132°) and 2 Cs at 3.11 and 3.56 Å"}, "shortest_distances_of_other_pairs_Å": {"Cr–Cr": 3.61, "Ga–Cr": 3.69, "Ga–Ga": 3.76}, "lowest_mixture_of_other_formulas": [{"formula": "CsCr3F9", "space_group": "P6/mmm", "share_of_atoms": 0.481, "formation_energy_eV_per_atom": -3.022, "structure_is_from": "Alexandria"}, {"formula": "CsGaF4", "space_group": "Pmmn", "share_of_atoms": 0.444, "formation_energy_eV_per_atom": -3.042, "structure_is_by_analogy": true}, {"formula": "GaF3", "space_group": "R-3c", "share_of_atoms": 0.049, "formation_energy_eV_per_atom": -2.918, "structure_is_from": "the Materials Project"}, {"formula": "Ga", "share_of_atoms": 0.025}], "energy_above_that_mixture_meV_per_atom": 12}, "structure": {"cell": {"a": 7.229, "b": 7.528, "c": 10.459}, "sites": [["Cs", "4e", 0, 0.25, 0.6335], ["Ga", "4a", 0, 0, 0], ["Cr", "4c", 0.25, 0.25, 0.25], ["F", "4e", 0, 0.25, 0.3254], ["F", "4e", 0, 0.25, 0.9595], ["F", "16j", 0.1841, 0.0308, 0.124]], "relaxed_in": "r²SCAN+U (U = 1 eV on Cr)", "before_relaxation": {"source": "a calculated one from the Alexandria database", "space_group": "Imma", "cell": {"a": 7.377, "b": 7.631, "c": 10.695}, "sites": [["Cs", "4e", 0, 0.25, 0.6304], ["Ga", "4a", 0, 0, 0], ["Cr", "4c", 0.25, 0.25, 0.25], ["F", "4e", 0, 0.25, 0.3258], ["F", "4e", 0, 0.25, 0.9559], ["F", "16j", 0.1836, 0.0334, 0.1227]]}}, "notes_on_the_results": {"notes": ["Through its 6 F, Ga shares corners with 2 Ga (Ga–F–Ga 155°) and 4 Cr. Through its 6 F, Cr shares corners with 4 Ga and 2 Cr (Cr–F–Cr 133°). That count leaves out Cs.", "The magnetic order is undecided, since the lowest states are too close to rank with confidence.", "The gap depends on the order: in r²SCAN+U and on the same k-points, another state, with opposed spins and no net moment, has a gap that is 0.19 eV wider.", "Occupations of the d shells' natural orbitals, out of 1 for each spin, with U = 1 eV on Cr: Cr, majority 0.99 × 3, 0.98, 0.16 and minority 0.12, 0.07, 0.04 × 2, 0.03.", "The electrons with a U may settle in several states, and this is the lowest that a search found in this cell.", "The band gap is direct, at Γ. Both edges of the gap belong to the majority spin."]}, "run_times": {"relaxation_and_ground_state": ["The learned potential PET-OMat, first guess at the structure, which DFT may not use (18 atoms): 15 s on 4 vCPUs (Intel Xeon).", "r²SCAN+U single point, 9 runs (spin-polarised): from 12 s (18 atoms, 3×3×3 k-mesh, light settings) to 48 s (36 atoms, 16 k-points, light settings) on 4 vCPUs (Intel Xeon), summing to 3.4 min.", "r²SCAN+U single point, 9 runs (spin-polarised): from 6 s (36 atoms, 16 k-points, light settings) to 85 s (72 atoms, 48 k-points) on 16 vCPUs, summing to 4.0 min.", "r²SCAN+U search for the lowest filling of the orbitals, 2 runs (18 atoms, 2×2×2 k-mesh, spin-polarised, light settings): 14 s each on 4 vCPUs (Intel Xeon).", "r²SCAN+U relaxation (18 atoms, 45 k-points, spin-polarised, 7 steps): 20 s on 16 vCPUs (Intel Xeon).", "r²SCAN+U single point with band energies, 2 runs (18 atoms, 192 k-points, spin-polarised): 12 s (bands at 55 k-points) and 16 s (bands at 4 k-points) on 16 vCPUs.", "Together these used 93 vCPU-minutes."]}}